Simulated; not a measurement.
{"formula": "AlTe", "space_group": "R3m", "property": "effective masses", "method": {"name": "r²SCAN+rVV10 without spin–orbit coupling or phonons, as the bare bands' conductivity masses, averaged over each edge's carriers at 300 K", "program": "The DFT code and BoltzTraP2 26.3.1", "known_error": "In our tests against HSE06 with spin–orbit coupling, r²SCAN's mean masses were 8% off for the electrons of 12 semiconductors and 13% off for the holes of nine, which were mostly too light."}, "notes": ["A carrier's mass is the harmonic mean over directions.", "The distance to the next band is the least at one k-point, among the states within 0.1 eV of the edge.", "Spin–orbit coupling on its heavy atoms can change the masses markedly.", "Coordinates of k are in the reciprocal axes of the conventional cell.", "The remaining notes are on the crystal's structure and ground state.", "Without spin–orbit coupling, a narrow gap in r²SCAN+rVV10 of a compound of Sb, Te, Hg or Tl can be too wide as well as too narrow."], "structure": {"cell": {"a": 4.082, "c": 26.024}, "sites": [["Al", "3a", 0, 0, 0], ["Al", "3a", 0, 0, 0.0985], ["Te", "3a", 0, 0, 0.2847], ["Te", "3a", 0, 0, 0.4805]], "relaxed_in": "r²SCAN+rVV10", "starting_structure": "a calculated one from the Alexandria database"}, "values": {"electron_mass_mₑ": 0.38, "electron_masses_by_direction_mₑ": {"in the ab plane": 0.33, "along c": 0.51}, "electron_density_of_states_mass_mₑ": 1.2, "effective_density_of_conduction_states_at_300_K_per_cm3": 3.2e+19, "conduction_bottom_at": "zone-boundary point k = (0.5, 0, 0.5)", "distance_to_the_next_conduction_band_eV": 0.61, "hole_mass_mₑ": 0.41, "hole_masses_by_direction_mₑ": {"in the ab plane": 1.4, "along c": 0.17}, "hole_density_of_states_mass_mₑ": 0.72, "effective_density_of_valence_states_at_300_K_per_cm3": 1.5e+19, "valence_top_at": "zone-boundary point k = (0, 0, 1.5)", "distance_to_the_next_valence_band_eV": 1.09}, "ground_state": {"method": "r²SCAN+rVV10", "program": "dft", "energy_above_hull_meV_per_atom": 2, "magnetic_order": "none"}, "run_times": {"this_property": ["r²SCAN+rVV10 single point with band energies, 4 runs (4 atoms, 100 k-points): from 6 s (bands at 50 k-points) to 16 s (bands at 254 k-points) on 4 vCPUs (AMD EPYC), summing to 49 s.", "r²SCAN+rVV10 single point with band energies, 2 runs (4 atoms, 100 k-points, bands at 320 k-points): 9 to 16 s each on 16 vCPUs (AMD EPYC).", "BoltzTraP2, band interpolation and Boltzmann transport (4 atoms, 2 bands, 731 irreducible k-points): 27 s on 4 vCPUs (AMD EPYC).", "Together these used 12 vCPU-minutes."]}}